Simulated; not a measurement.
{"formula": "Ag2TeS", "space_group": "Cmc2_1", "property": "lattice thermal conductivity", "of": {"temperature_K": 300}, "method": {"name": "the phonons' Boltzmann equation with three-phonon, four-phonon and isotope scattering but none by electrons, and wave-like tunnelling between branches, on forces from r²SCAN+rVV10", "program": "The DFT code, phono3py 4.13 and FourPhonon 1.3, with our own scripts for the force constants", "known_error": "In our tests near 300 K, some in PBEsol, crystals that were too anharmonic for this method or had imaginary modes came out at 0.3 to 4 times the measured value."}, "notes": ["Te and S are ordered here on sites with like surroundings, over which a real sample may mix them at random. The conductivity is the ordered model's. Scattering by disorder is left out, so the disordered alloy's may be several times lower, above all where it mixes unlike masses.", "An element's sites are numbered in the order in which the structure lists them.", "The supercells' electrons are smeared by 0.2 eV, which weakens any anomaly that comes from the Fermi surface.", "Wavevectors q are in the reciprocal axes of the conventional cell.", "The values leave out spin–orbit coupling.", "The remaining notes are on the crystal's structure and ground state.", "r²SCAN+rVV10 puts Cu's and Ag's filled d levels too high, so such a compound's gap is typically 0.6 to 1.1 eV too narrow, and can close."], "caution": "Some of these results are doubtful; see the notes after them.", "values": {"conductivity_W_per_m_K": null}, "structure": {"cell": {"a": 4.52, "b": 10.403, "c": 8.247}, "sites": [["Ag", "4a", 0, 0.1122, 0], ["Ag", "4a", 0, 0.2784, 0.3127], ["Te", "4a", 0, 0.4803, 0.0885], ["S", "4a", 0, 0.3271, 0.8487]], "relaxed_in": "r²SCAN+rVV10", "starting_structure": "a calculated one from the Alexandria database"}, "ground_state": {"method": "r²SCAN+rVV10", "program": "dft", "energy_above_hull_meV_per_atom": 70, "magnetic_order": "none"}, "notes_on_the_results": {"notes": ["The conductivity isn't settled, since at 300 K the calculated widths of its phonons are on average 12.1% of their frequencies, and we trust this perturbation theory only up to 8%. Without four-phonon scattering, whose calculated rates are unsure once they are so high, the mean width would be 6.4%. The fitted force constants give no imaginary phonon.", "The solution itself came to 0.55 W/(m K), as a mean over directions. That and the figures below may be far off, and count as no values. In our tests, crystals that were too anharmonic mostly came out at 0.4 to 0.9 times their measured conductivities, but CuI at 4 times. The force constants were fitted to the forces in 178 randomly displaced supercells, without the long-range forces of Born charges, which need a gap.", "By direction, the solution came to 0.62 W/(m K) along a, 0.50 along b and 0.52 along c.", "In r²SCAN+rVV10 the crystal has no gap, or one of under 0.1 eV. Heat that electrons carry, which is most of a good metal's, is left out, and so is their scattering of phonons. In our test, InAs, InSb and black phosphorus, whose calculated gaps are under 0.1 eV, came within 13% of their measured conductivities. Cu, TiC and θ-TaN came within 15% of the lattice's part in published calculations that have that scattering, but W was 4 times as high. Al was about 2 to 3.5 times as high as published even without it. TiN, HfN, TaC and NbC, which were checked for their high values, were 4 to 9 times as high as published lattice parts.", "The heat capacity is 1.64 MJ/(m³ K). In displacements as large as classical thermal motion's, the cubic forces are 28% of the harmonic ones. The strongest bonds set that figure, which says little of a loosely held atom. Over all the modes, most of which carry little heat, the phonons' widths are on average 12.1% of their frequencies, and would be 6.4% without four-phonon scattering. Four-phonon collisions make 25% of the scattering of those that carry the heat.", "Half of the heat is carried by phonons below 24 cm⁻¹, and nine tenths below 87, in a spectrum that reaches 282 and whose widest gap runs from 156 to 192. Half is carried by free paths of over 8.2 nm, in modes that hold 0.86% of the heat capacity. Half is carried by phonons that are faster than 1.4 km/s, and half by those that live longer than 5.1 ps. These medians follow whichever modes still carry the heat, so more scattering can raise them.", "By frequency, in steps of 20 cm⁻¹ from zero, the shares of the heat are 36, 44, 4, 3, 5, 1, 0 and 2%, with 4% above 160. By branch, counted from the lowest at each wavevector, the first 6 carry 28, 20, 25, 9, 1 and 0%, and the other 18 together 17%.", "These are the 8 modes with the largest shares of the heat on this mesh of 1,274 wavevectors, each with its number of equivalent wavevectors, its frequency, speed and lifetime, and their joint share: branch 3 at q = (0, 1/7, 0), ×2, 16 cm⁻¹, 3.4 km/s, 33 ps, 4.7%; branch 3 at q = (1/13, 1/7, 0), ×4, 24 cm⁻¹, 3.2 km/s, 10 ps, 2.8%; branch 3 at q = (0, 0, 1/7), ×2, 16 cm⁻¹, 2.7 km/s, 21 ps, 2.6%; branch 3 at q = (1/13, 0, 1/7), ×4, 24 cm⁻¹, 3.0 km/s, 10 ps, 2.5%; branch 3 at q = (1/13, 0, 0), ×2, 20 cm⁻¹, 3.4 km/s, 13 ps, 2.4%; branch 2 at q = (0, 1/7, 1/7), ×4, 9 cm⁻¹, 1.3 km/s, 37 ps, 1.8%; branch 4 at q = (0, 1/7, 1/7), ×4, 25 cm⁻¹, 3.1 km/s, 6.2 ps, 1.6%; branch 2 at q = (1/13, 1/7, 1/7), ×8, 16 cm⁻¹, 1.7 km/s, 12 ps, 1.6%. The modes nearest Γ also stand for the longer waves that the mesh misses, so their shares, and those of the lowest frequencies, depend on the mesh. The four-phonon rates are sampled at random, so the lifetime and share of a mode that is scattered mostly that way can be far off.", "It would be 31% higher without four-phonon scattering, the same with one isotope of each element, and 1% lower by relaxation times, which treat every collision as resisting the flow. Tunnelling between modes gives 26% of it, or 0.14 W/(m K), which is left out of the shares of the heat above. Our own correction for the longest sound waves, which phono3py's mesh samples poorly, gives 9% of the conductivity. In grains of 100 nm, whose walls scatter every phonon, it is 0.49 W/(m K), or 89% as much. That includes 0.15 W/(m K) of tunnelling, which was calculated again with the walls' scattering added to the modes' widths. Of the heat in those grains, tunnelling aside, half is carried below 25 cm⁻¹ and nine tenths below 94, and the lowest three branches carry 69%. With tunnelling, the conductivity within such a grain is 0.57 W/(m K) along a, 0.44 along b and 0.47 along c. Tunnelling isn't calculated again for the mean values without four-phonon scattering and with one isotope of each element, but is held at 0.14 W/(m K).", "By the fitted force constants, the lowest optical mode at Γ is 21 cm⁻¹, moving the atoms mostly along a, with 67% of its kinetic energy on Ag (49% on Ag2 and 18% on Ag1), 19% on Te and 13% on S; and the lowest mode of the waves that double the cell, at q = (0, 0, 1/2), is 13 cm⁻¹, moving the atoms mostly along a, with 61% of its kinetic energy on Ag (37% on Ag2 and 24% on Ag1), 28% on Te and 11% on S. Under 40 cm⁻¹ the fit can be off by tens of cm⁻¹, and can hide a weak instability. A mode can be low because its atoms are heavy, so these shares needn't show which atom is held most loosely.", "At 300 K its phonons are strongly damped. Heat then also shifts their frequencies, which is left out, and can change the value by a third or more.", "A separate calculation of its harmonic spectrum, by frozen waves, found no imaginary mode at its own wavevectors."]}, "run_times": {"this_property": ["Drawing of randomly displaced supercells: 2 s on 4 vCPUs (AMD EPYC).", "r²SCAN+rVV10 single point, 182 runs: from 20 s (24 atoms, 3×3×3 k-mesh) to 8.9 min (40 atoms, 36 k-points) on 4 vCPUs, summing to 4.1 h.", "phono3py and FourPhonon, phonon Boltzmann transport with three-phonon scattering and randomly sampled four-phonon processes, after a fit of force constants to given forces (8 atoms, 1,274 three-phonon q-points): 3.6 min on 16 vCPUs (AMD EPYC).", "Together these used 17 vCPU-hours."]}}